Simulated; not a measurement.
{"material": "monolayer MoSi₂N₄ on Ir(100)", "family": "contacts to monolayer semiconductors", "design": {"channel": "MoSi2N4", "contact": "Ir", "face": "(100)"}, "system": "monolayer MoSi₂N₄ on Ir(100)", "channel": "MoSi₂N₄", "contact": "Ir", "contact_structure": "fcc", "contact_face": "(100)", "method": "One unstrained sheet on a slab of the contact, relaxed in r²SCAN+rVV10 by our DFT code, with 0.1 eV of Gaussian smearing, from a structure that the learned potential PET-MAD had chosen and relaxed. The free sheet's HSE06 band edges, with spin–orbit shifts from r²SCAN in VASP, are placed by the electrostatic potential at the sheet's innermost atoms. The values are the cells' weighted mean.", "check_against_measurements": {"summary": "Against published spectra of 18 monolayers on clean conductors (such as those of Bruix et al.), hole barriers were 0.20 eV off (root mean square, and 0.64 at worst), and the change from one channel to another 0.13 eV off, while three monolayer transistors' electron barriers (Xing et al. and Liu et al.) were 0.16 to 0.63 eV under the calculated ones. The change from one contact to another is much less sure: in those spectra it was 0.23 eV off, no better than predicting no change (0.20), and in devices, mostly of thicker flakes that were calculated as one sheet, it was 0.34 eV off against 0.42, a gain that rests on one laboratory's series, with only 5 of 14 large calculated changes measured at half their size or more. One more measured contact gave no result, as its relaxation didn't settle. A later comparison, with one spectrum each of MoSSe, WSSe, PtTe₂, phosphorene, arsenene and PbI₂ (such as that of Sakano et al.), was worse: their hole barriers were 0.38 eV off (0.73 for phosphorene), and a change of channel 0.41 eV, against 0.73 for predicting none. Beyond those, only the dichalcogenides of Mo and W, PtSe₂, InSe and GaSe were compared. The other properties, the metallic compounds and most of the other contacts weren't.", "properties": {"electron barrier": {"bar": "missed, with an error of 0.23 eV in a change of contact in spectra, against 0.20 for predicting no change, though it met the bar in devices and, over all the spectra, for a change of channel", "least_change_taken_as_resolved": "0.45 eV"}, "hole barrier": {"bar": "missed, with an error of 0.23 eV in a change of contact in spectra, against 0.20 for predicting no change, though it met the bar in devices and, over all the spectra, for a change of channel", "least_change_taken_as_resolved": "0.45 eV"}}, "failed": {"a barrier's change between two contacts, against spectra": "an error in a change of 0.23 eV, against a bar of 0.40 and 0.20 for predicting no change, though it beat that against devices"}}, "limits": "This is an ideal, clean and static contact to an undoped sheet, unlike a metal that is evaporated straight onto one. The free sheet's edges are moved rigidly, which leaves out the contact's screening of the gap and the mixing of their states. Barriers read from transistors can be far lower. Only pure Fe, Co and Ni have spin, and no charge density wave is looked for, though a contact's free top layer can relax into one. The sheet can shift one thin slab's work function by up to about 0.3 eV.", "definitions": "The electron barrier is the sheet's conduction edge less the Fermi level, and the hole barrier the Fermi level less its valence edge. The spacing is between the two facing planes of atoms. The work of separation parts the two without letting either relax.", "free_sheet": {"structure": "MoSi₂N₄ type (α₁)", "lattice_A": [2.889, 2.889], "ionisation_energy_eV": 5.873, "electron_affinity_eV": 3.496}, "values": {"electron_barrier_eV": 1.265, "hole_barrier_eV": 1.112, "work_function_of_slab_underside_eV": 5.743, "vacuum_level_change_on_adding_sheet_eV": -0.983, "rigid_work_of_separation_J_per_m2": 0.533, "spacing_between_outer_planes_A": 3.181}, "cells": [{"contact_thickness": "5 planes", "contact_strains": [0.0265, -0.0414], "area_A2": 86.75, "weight": 0.5, "values": {"electron_barrier_eV": 1.261, "hole_barrier_eV": 1.116, "work_function_of_slab_underside_eV": 5.741, "vacuum_level_change_on_adding_sheet_eV": -0.986, "rigid_work_of_separation_J_per_m2": 0.535, "spacing_between_outer_planes_A": 3.18}, "largest_force_eV_per_A": 0.019, "structure_from_learned_potential": {"cell_A": [[-8.668, 0.0, 0.0], [2.889, -10.009, 0.0], [0.0, 0.0, 31.809]], "symbols": ["Mo", "N", "Si", "N", "N", "Si", "N", "Mo", "N", "Si", "N", "N", "Si", "N", "Mo", "N", "Si", "N", "N", "Si", "N", "Mo", "N", "Si", "N", "N", "Si", "N", "Mo", "N", "Si", "N", "N", "Si", "N", "Mo", "N", "Si", "N", "N", "Si", "N", "Mo", "N", "Si", "N", "N", "Si", "N", "Mo", "N", "Si", "N", "N", "Si", "N", "Mo", "N", "Si", "N", "N", "Si", "N", "Mo", "N", "Si", "N", "N", "Si", "N", "Mo", "N", "Si", "N", "N", "Si", "N", "Mo", "N", "Si", "N", "N", "Si", "N", "Ir", "Ir", "Ir", "Ir", "Ir", "Ir", "Ir", "Ir", "Ir", "Ir", "Ir", "Ir", "Ir", "Ir", "Ir", "Ir", "Ir", "Ir", "Ir", "Ir", "Ir", "Ir", "Ir", "Ir", "Ir", "Ir", "Ir", "Ir", "Ir", "Ir", "Ir", "Ir", "Ir", "Ir", "Ir", "Ir", "Ir", "Ir", "Ir", "Ir", "Ir", "Ir", "Ir", "Ir", "Ir", "Ir", "Ir", "Ir", "Ir", "Ir", "Ir", "Ir", "Ir", "Ir", "Ir", "Ir", "Ir", "Ir", "Ir", "Ir"], "positions_A": [[-4.551, -7.531, 21.308], [-4.553, -5.863, 22.567], [-4.553, -5.866, 24.302], [-3.108, -6.699, 24.808], [-4.55, -5.86, 20.042], [-4.546, -5.863, 18.309], [-3.102, -6.696, 17.82], [-5.995, -5.03, 21.306], [-5.996, -3.362, 22.566], [-5.997, -3.364, 24.302], [-4.552, -4.197, 24.807], [-5.993, -3.361, 20.039], [-5.992, -3.361, 18.303], [-4.547, -4.194, 17.8], [-7.439, -2.529, 21.307], [-7.441, -0.86, 22.568], [-7.441, -0.862, 24.303], [-5.996, -1.696, 24.808], [-7.438, -0.859, 20.048], [-7.44, -0.858, 18.316], [-5.994, -1.691, 17.816], [-1.662, -7.532, 21.31], [-1.664, -5.863, 22.569], [-1.663, -5.866, 24.304], [-0.218, -6.699, 24.809], [-1.664, -5.862, 20.049], [-1.657, -5.862, 18.317], [-0.214, -6.696, 17.835], [-3.107, -5.03, 21.308], [-3.108, -3.362, 22.568], [-3.108, -3.364, 24.303], [-1.663, -4.197, 24.808], [-3.109, -3.362, 20.044], [-3.103, -3.36, 18.31], [-1.658, -4.193, 17.826], [-4.551, -2.528, 21.306], [-4.552, -0.86, 22.568], [-4.552, -0.862, 24.303], [-3.107, -1.695, 24.808], [-4.552, -0.858, 20.047], [-4.55, -0.858, 18.313], [-3.103, -1.69, 17.828], [-5.995, -0.026, 21.309], [-5.998, 1.643, 22.569], [-5.997, 1.64, 24.304], [-4.552, 0.807, 24.809], [-5.996, 1.646, 20.047], [-5.995, 1.644, 18.313], [-4.549, 0.811, 17.832], [1.228, -7.532, 21.31], [1.227, -5.864, 22.569], [1.226, -5.866, 24.304], [2.672, -6.7, 24.808], [1.228, -5.863, 20.048], [1.231, -5.863, 18.314], [2.675, -6.698, 17.827], [-0.217, -5.031, 21.309], [-0.217, -3.362, 22.568], [-0.218, -3.364, 24.304], [1.227, -4.197, 24.808], [-0.217, -3.363, 20.048], [-0.214, -3.359, 18.316], [1.229, -4.196, 17.822], [-1.662, -2.529, 21.308], [-1.662, -0.861, 22.57], [-1.663, -0.862, 24.304], [-0.218, -1.696, 24.809], [-1.662, -0.86, 20.051], [-1.661, -0.856, 18.319], [-0.216, -1.692, 17.832], [-3.106, -0.027, 21.31], [-3.108, 1.643, 22.57], [-3.108, 1.64, 24.305], [-1.662, 0.807, 24.809], [-3.108, 1.644, 20.053], [-3.106, 1.644, 18.321], [-1.662, 0.811, 17.839], [-0.216, -0.026, 21.31], [-0.218, 1.643, 22.569], [-0.218, 1.64, 24.304], [1.227, 0.806, 24.809], [-0.217, 1.644, 20.05], [-0.217, 1.644, 18.317], [1.228, 0.81, 17.83], [-5.289, -1.664, 14.606], [-2.643, -0.831, 14.602], [0.002, -0.005, 14.598], [-4.578, -4.171, 14.623], [-1.929, -3.336, 14.6], [0.725, -2.506, 14.598], [-3.86, -6.678, 14.603], [-1.208, -5.84, 14.593], [1.446, -5.011, 14.603], [-3.128, -9.174, 14.595], [-0.48, -8.339, 14.596], [2.164, -7.514, 14.603], [-6.982, -0.834, 12.75], [-1.445, -10.009, 12.75], [1.204, -9.175, 12.75], [-6.26, -3.336, 12.75], [-3.612, -2.502, 12.75], [-0.963, -1.668, 12.75], [-5.538, -5.838, 12.75], [-2.889, -5.004, 12.75], [-0.241, -4.17, 12.75], [-4.816, -8.341, 12.75], [-2.167, -7.507, 12.75], [0.482, -6.672, 12.75], [0.0, 0.0, 10.796], [-3.13, -9.175, 10.796], [-0.482, -8.341, 10.796], [0.722, -2.502, 10.796], [-5.297, -1.668, 10.796], [-2.648, -0.834, 10.796], [1.445, -5.004, 10.796], [-4.575, -4.17, 10.796], [-1.926, -3.336, 10.796], [2.167, -7.507, 10.796], [-3.852, -6.672, 10.796], [-1.204, -5.838, 10.796], [1.204, -9.175, 8.845], [-4.816, -8.341, 8.845], [-2.167, -7.507, 8.845], [-0.963, -1.668, 8.845], [-6.982, -0.834, 8.845], [-1.445, -10.009, 8.845], [-0.241, -4.17, 8.845], [-6.26, -3.336, 8.845], [-3.612, -2.502, 8.845], [0.482, -6.672, 8.845], [-5.538, -5.838, 8.845], [-2.889, -5.004, 8.845], [-0.482, -8.341, 7.0], [2.167, -7.507, 7.0], [-3.852, -6.672, 7.0], [-2.648, -0.834, 7.0], [2.889, -10.009, 7.0], [-3.13, -9.175, 7.0], [-1.926, -3.336, 7.0], [0.722, -2.502, 7.0], [-5.297, -1.668, 7.0], [-1.204, -5.838, 7.0], [1.445, -5.004, 7.0], [-4.575, -4.17, 7.0]]}, "structure_after_dft": {"cell_A": [[-8.668, 0.0, 0.0], [2.889, -10.009, 0.0], [0.0, 0.0, 31.809]], "symbols": ["Mo", "N", "Si", "N", "N", "Si", "N", "Mo", "N", "Si", "N", "N", "Si", "N", "Mo", "N", "Si", "N", "N", "Si", "N", "Mo", "N", "Si", "N", "N", "Si", "N", "Mo", "N", "Si", "N", "N", "Si", "N", "Mo", "N", "Si", "N", "N", "Si", "N", "Mo", "N", "Si", "N", "N", "Si", "N", "Mo", "N", "Si", "N", "N", "Si", "N", "Mo", "N", "Si", "N", "N", "Si", "N", "Mo", "N", "Si", "N", "N", "Si", "N", "Mo", "N", "Si", "N", "N", "Si", "N", "Mo", "N", "Si", "N", "N", "Si", "N", "Ir", "Ir", "Ir", "Ir", "Ir", "Ir", "Ir", "Ir", "Ir", "Ir", "Ir", "Ir", "Ir", "Ir", "Ir", "Ir", "Ir", "Ir", "Ir", "Ir", "Ir", "Ir", "Ir", "Ir", "Ir", "Ir", "Ir", "Ir", "Ir", "Ir", "Ir", "Ir", "Ir", "Ir", "Ir", "Ir", "Ir", "Ir", "Ir", "Ir", "Ir", "Ir", "Ir", "Ir", "Ir", "Ir", "Ir", "Ir", "Ir", "Ir", "Ir", "Ir", "Ir", "Ir", "Ir", "Ir", "Ir", "Ir", "Ir", "Ir"], "positions_A": [[-4.554, -7.538, 21.266], [-4.555, -5.87, 22.51], [-4.554, -5.87, 24.245], [-3.11, -6.704, 24.742], [-4.556, -5.869, 20.018], [-4.558, -5.872, 18.283], [-3.114, -6.704, 17.795], [-5.999, -5.037, 21.265], [-5.999, -3.369, 22.51], [-5.999, -3.368, 24.245], [-4.554, -4.202, 24.741], [-5.998, -3.369, 20.017], [-6.0, -3.369, 18.283], [-4.555, -4.203, 17.784], [-7.443, -2.535, 21.265], [-7.443, -0.867, 22.511], [-7.443, -0.866, 24.246], [-5.999, -1.701, 24.742], [-7.441, -0.868, 20.022], [-7.442, -0.868, 18.288], [-5.996, -1.701, 17.793], [-1.666, -7.538, 21.267], [-1.666, -5.87, 22.511], [-1.665, -5.87, 24.245], [-0.22, -6.704, 24.742], [-1.668, -5.87, 20.02], [-1.668, -5.87, 18.285], [-0.224, -6.705, 17.806], [-3.111, -5.036, 21.265], [-3.11, -3.368, 22.51], [-3.11, -3.368, 24.245], [-1.665, -4.202, 24.741], [-3.112, -3.369, 20.018], [-3.11, -3.366, 18.283], [-1.666, -4.2, 17.798], [-4.554, -2.534, 21.265], [-4.554, -0.867, 22.511], [-4.554, -0.866, 24.246], [-3.11, -1.7, 24.742], [-4.555, -0.866, 20.021], [-4.553, -0.864, 18.286], [-3.108, -1.696, 17.801], [-5.999, -0.032, 21.266], [-5.999, 1.636, 22.511], [-5.999, 1.636, 24.246], [-4.554, 0.802, 24.742], [-6.0, 1.638, 20.022], [-6.001, 1.636, 18.286], [-4.556, 0.804, 17.805], [1.224, -7.539, 21.268], [1.224, -5.87, 22.511], [1.224, -5.871, 24.246], [2.669, -6.705, 24.742], [1.224, -5.872, 20.022], [1.222, -5.874, 18.288], [2.666, -6.71, 17.8], [-0.221, -5.037, 21.266], [-0.22, -3.369, 22.51], [-0.22, -3.368, 24.245], [1.224, -4.202, 24.741], [-0.22, -3.371, 20.021], [-0.22, -3.37, 18.287], [1.224, -4.207, 17.797], [-1.665, -2.535, 21.266], [-1.664, -0.867, 22.512], [-1.665, -0.866, 24.246], [-0.22, -1.701, 24.742], [-1.664, -0.868, 20.024], [-1.663, -0.866, 18.29], [-0.218, -1.702, 17.805], [-3.11, -0.033, 21.267], [-3.11, 1.636, 22.512], [-3.11, 1.636, 24.246], [-1.665, 0.802, 24.742], [-3.11, 1.636, 20.025], [-3.11, 1.635, 18.29], [-1.666, 0.801, 17.812], [-0.22, -0.033, 21.267], [-0.22, 1.636, 22.512], [-0.22, 1.636, 24.246], [1.224, 0.802, 24.742], [-0.219, 1.635, 20.024], [-0.221, 1.632, 18.29], [1.224, 0.799, 17.804], [-5.297, -1.666, 14.626], [-2.646, -0.833, 14.621], [-0.002, 0.001, 14.615], [-4.574, -4.17, 14.637], [-1.925, -3.337, 14.62], [0.719, -2.501, 14.614], [-3.851, -6.674, 14.624], [-1.202, -5.84, 14.613], [1.442, -5.004, 14.622], [-3.129, -9.174, 14.615], [-0.478, -8.341, 14.614], [2.166, -7.507, 14.622], [-6.982, -0.834, 12.793], [-1.445, -10.009, 12.793], [1.204, -9.175, 12.793], [-6.26, -3.336, 12.793], [-3.612, -2.502, 12.793], [-0.963, -1.668, 12.793], [-5.538, -5.838, 12.793], [-2.889, -5.004, 12.793], [-0.241, -4.17, 12.793], [-4.816, -8.341, 12.793], [-2.167, -7.507, 12.793], [0.482, -6.672, 12.793], [0.0, 0.0, 10.85], [-3.13, -9.175, 10.85], [-0.482, -8.341, 10.85], [0.722, -2.502, 10.85], [-5.297, -1.668, 10.85], [-2.648, -0.834, 10.85], [1.445, -5.004, 10.85], [-4.575, -4.17, 10.85], [-1.926, -3.336, 10.85], [2.167, -7.507, 10.85], [-3.852, -6.672, 10.85], [-1.204, -5.838, 10.85], [1.204, -9.175, 8.899], [-4.816, -8.341, 8.899], [-2.167, -7.507, 8.899], [-0.963, -1.668, 8.899], [-6.982, -0.834, 8.899], [-1.445, -10.009, 8.899], [-0.241, -4.17, 8.899], [-6.26, -3.336, 8.899], [-3.612, -2.502, 8.899], [0.482, -6.672, 8.899], [-5.538, -5.838, 8.899], [-2.889, -5.004, 8.899], [-0.482, -8.341, 7.076], [2.167, -7.507, 7.076], [-3.852, -6.672, 7.076], [-2.648, -0.834, 7.076], [2.889, -10.009, 7.076], [-3.13, -9.175, 7.076], [-1.926, -3.336, 7.076], [0.722, -2.502, 7.076], [-5.297, -1.668, 7.076], [-1.204, -5.838, 7.076], [1.445, -5.004, 7.076], [-4.575, -4.17, 7.076]]}}, {"contact_thickness": "6 planes", "contact_strains": [0.0265, -0.0414], "area_A2": 86.75, "weight": 0.5, "values": {"electron_barrier_eV": 1.27, "hole_barrier_eV": 1.107, "work_function_of_slab_underside_eV": 5.746, "vacuum_level_change_on_adding_sheet_eV": -0.981, "rigid_work_of_separation_J_per_m2": 0.531, "spacing_between_outer_planes_A": 3.182}, "largest_force_eV_per_A": 0.008, "structure_from_learned_potential": {"cell_A": [[-8.668, 0.0, 0.0], [2.889, -10.009, 0.0], [0.0, 0.0, 33.738]], "symbols": ["Mo", "N", "Si", "N", "N", "Si", "N", "Mo", "N", "Si", "N", "N", "Si", "N", "Mo", "N", "Si", "N", "N", "Si", "N", "Mo", "N", "Si", "N", "N", "Si", "N", "Mo", "N", "Si", "N", "N", "Si", "N", "Mo", "N", "Si", "N", "N", "Si", "N", "Mo", "N", "Si", "N", "N", "Si", "N", "Mo", "N", "Si", "N", "N", "Si", "N", "Mo", "N", "Si", "N", "N", "Si", "N", "Mo", "N", "Si", "N", "N", "Si", "N", "Mo", "N", "Si", "N", "N", "Si", "N", "Mo", "N", "Si", "N", "N", "Si", "N", "Ir", "Ir", "Ir", "Ir", "Ir", "Ir", "Ir", "Ir", "Ir", "Ir", "Ir", "Ir", "Ir", "Ir", "Ir", "Ir", "Ir", "Ir", "Ir", "Ir", "Ir", "Ir", "Ir", "Ir", "Ir", "Ir", "Ir", "Ir", "Ir", "Ir", "Ir", "Ir", "Ir", "Ir", "Ir", "Ir", "Ir", "Ir", "Ir", "Ir", "Ir", "Ir", "Ir", "Ir", "Ir", "Ir", "Ir", "Ir", "Ir", "Ir", "Ir", "Ir", "Ir", "Ir", "Ir", "Ir", "Ir", "Ir", "Ir", "Ir", "Ir", "Ir", "Ir", "Ir", "Ir", "Ir", "Ir", "Ir", "Ir", "Ir", "Ir", "Ir"], "positions_A": [[-6.24, -16.706, 23.235], [-6.241, -15.038, 24.497], [-6.241, -15.04, 26.232], [-4.796, -15.874, 26.737], [-6.24, -15.036, 21.975], [-6.238, -15.035, 20.242], [-4.792, -15.867, 19.757], [-7.684, -14.203, 23.237], [-7.686, -12.535, 24.498], [-7.686, -12.538, 26.232], [-6.241, -13.372, 26.737], [-7.685, -12.531, 21.976], [-7.684, -12.533, 20.242], [-6.238, -13.366, 19.761], [-9.129, -11.7, 23.237], [-9.131, -10.032, 24.496], [-9.131, -10.036, 26.232], [-7.686, -10.869, 26.737], [-9.128, -10.028, 21.971], [-9.124, -10.031, 20.237], [-7.68, -10.865, 19.748], [-3.35, -16.707, 23.238], [-3.351, -15.039, 24.498], [-3.352, -15.04, 26.233], [-1.906, -15.874, 26.738], [-3.35, -15.038, 21.98], [-3.349, -15.033, 20.248], [-1.904, -15.869, 19.761], [-4.795, -14.204, 23.239], [-4.796, -12.536, 24.499], [-4.796, -12.538, 26.233], [-3.351, -13.372, 26.738], [-4.797, -12.534, 21.982], [-4.795, -12.533, 20.251], [-3.35, -13.366, 19.769], [-6.24, -11.701, 23.239], [-6.241, -10.033, 24.498], [-6.241, -10.035, 26.233], [-4.796, -10.869, 26.738], [-6.242, -10.031, 21.978], [-6.235, -10.031, 20.246], [-4.793, -10.865, 19.765], [-7.685, -9.199, 23.237], [-7.686, -7.531, 24.497], [-7.686, -7.533, 26.232], [-6.241, -8.367, 26.738], [-7.687, -7.531, 21.973], [-7.682, -7.529, 20.24], [-6.236, -8.362, 19.755], [-0.46, -16.707, 23.236], [-0.461, -15.038, 24.497], [-0.462, -15.04, 26.232], [0.983, -15.874, 26.736], [-0.459, -15.037, 21.976], [-0.46, -15.035, 20.244], [0.986, -15.868, 19.744], [-1.905, -14.204, 23.238], [-1.906, -12.535, 24.498], [-1.907, -12.538, 26.233], [-0.462, -13.372, 26.737], [-1.906, -12.533, 21.979], [-1.905, -12.533, 20.246], [-0.461, -13.368, 19.759], [-3.35, -11.702, 23.239], [-3.351, -10.033, 24.498], [-3.351, -10.036, 26.232], [-1.906, -10.87, 26.737], [-3.35, -10.032, 21.977], [-3.347, -10.031, 20.243], [-1.903, -10.867, 19.756], [-4.795, -9.2, 23.238], [-4.795, -7.532, 24.498], [-4.796, -7.534, 26.232], [-3.351, -8.367, 26.737], [-4.795, -7.532, 21.977], [-4.792, -7.527, 20.245], [-3.349, -8.364, 19.75], [-1.905, -9.199, 23.235], [-1.906, -7.531, 24.495], [-1.907, -7.534, 26.231], [-0.462, -8.367, 26.737], [-1.903, -7.53, 21.967], [-1.902, -7.529, 20.233], [-0.457, -8.363, 19.728], [-5.3, -1.676, 16.542], [-2.656, -0.84, 16.543], [-0.004, -0.002, 16.532], [-4.573, -4.176, 16.537], [-1.925, -3.336, 16.535], [0.724, -2.501, 16.535], [-3.85, -6.676, 16.537], [-1.196, -5.834, 16.546], [1.45, -5.001, 16.541], [-3.129, -9.181, 16.542], [-0.484, -8.342, 16.563], [2.164, -7.507, 16.539], [-6.982, -0.834, 14.687], [-1.445, -10.009, 14.687], [1.204, -9.175, 14.687], [-6.26, -3.336, 14.687], [-3.612, -2.502, 14.687], [-0.963, -1.668, 14.687], [-5.538, -5.838, 14.687], [-2.889, -5.004, 14.687], [-0.241, -4.17, 14.687], [-4.816, -8.341, 14.687], [-2.167, -7.507, 14.687], [0.482, -6.672, 14.687], [0.0, 0.0, 12.745], [-3.13, -9.175, 12.745], [-0.482, -8.341, 12.745], [0.722, -2.502, 12.745], [-5.297, -1.668, 12.745], [-2.648, -0.834, 12.745], [1.445, -5.004, 12.745], [-4.575, -4.17, 12.745], [-1.926, -3.336, 12.745], [2.167, -7.507, 12.745], [-3.852, -6.672, 12.745], [-1.204, -5.838, 12.745], [1.204, -9.175, 10.786], [-4.816, -8.341, 10.786], [-2.167, -7.507, 10.786], [-0.963, -1.668, 10.786], [-6.982, -0.834, 10.786], [-1.445, -10.009, 10.786], [-0.241, -4.17, 10.786], [-6.26, -3.336, 10.786], [-3.612, -2.502, 10.786], [0.482, -6.672, 10.786], [-5.538, -5.838, 10.786], [-2.889, -5.004, 10.786], [-0.482, -8.341, 8.847], [2.167, -7.507, 8.847], [-3.852, -6.672, 8.847], [-2.648, -0.834, 8.847], [2.889, -10.009, 8.847], [-3.13, -9.175, 8.847], [-1.926, -3.336, 8.847], [0.722, -2.502, 8.847], [-5.297, -1.668, 8.847], [-1.204, -5.838, 8.847], [1.445, -5.004, 8.847], [-4.575, -4.17, 8.847], [-2.167, -7.507, 7.0], [0.482, -6.672, 7.0], [-5.538, -5.838, 7.0], [-1.445, -10.009, 7.0], [1.204, -9.175, 7.0], [-4.816, -8.341, 7.0], [-3.612, -2.502, 7.0], [-0.963, -1.668, 7.0], [-6.982, -0.834, 7.0], [-2.889, -5.004, 7.0], [-0.241, -4.17, 7.0], [-6.26, -3.336, 7.0]]}, "structure_after_dft": {"cell_A": [[-8.668, 0.0, 0.0], [2.889, -10.009, 0.0], [0.0, 0.0, 33.738]], "symbols": ["Mo", "N", "Si", "N", "N", "Si", "N", "Mo", "N", "Si", "N", "N", "Si", "N", "Mo", "N", "Si", "N", "N", "Si", "N", "Mo", "N", "Si", "N", "N", "Si", "N", "Mo", "N", "Si", "N", "N", "Si", "N", "Mo", "N", "Si", "N", "N", "Si", "N", "Mo", "N", "Si", "N", "N", "Si", "N", "Mo", "N", "Si", "N", "N", "Si", "N", "Mo", "N", "Si", "N", "N", "Si", "N", "Mo", "N", "Si", "N", "N", "Si", "N", "Mo", "N", "Si", "N", "N", "Si", "N", "Mo", "N", "Si", "N", "N", "Si", "N", "Ir", "Ir", "Ir", "Ir", "Ir", "Ir", "Ir", "Ir", "Ir", "Ir", "Ir", "Ir", "Ir", "Ir", "Ir", "Ir", "Ir", "Ir", "Ir", "Ir", "Ir", "Ir", "Ir", "Ir", "Ir", "Ir", "Ir", "Ir", "Ir", "Ir", "Ir", "Ir", "Ir", "Ir", "Ir", "Ir", "Ir", "Ir", "Ir", "Ir", "Ir", "Ir", "Ir", "Ir", "Ir", "Ir", "Ir", "Ir", "Ir", "Ir", "Ir", "Ir", "Ir", "Ir", "Ir", "Ir", "Ir", "Ir", "Ir", "Ir", "Ir", "Ir", "Ir", "Ir", "Ir", "Ir", "Ir", "Ir", "Ir", "Ir", "Ir", "Ir"], "positions_A": [[-6.243, -16.711, 23.203], [-6.243, -15.043, 24.45], [-6.243, -15.043, 26.184], [-4.798, -15.877, 26.68], [-6.243, -15.042, 21.96], [-6.241, -15.039, 20.226], [-4.796, -15.872, 19.739], [-7.687, -14.208, 23.205], [-7.688, -12.54, 24.45], [-7.688, -12.54, 26.184], [-6.243, -13.374, 26.681], [-7.688, -12.538, 21.961], [-7.689, -12.54, 20.225], [-6.244, -13.372, 19.743], [-9.132, -11.706, 23.205], [-9.133, -10.037, 24.449], [-9.132, -10.038, 26.183], [-7.688, -10.872, 26.68], [-9.134, -10.036, 21.956], [-9.136, -10.04, 20.221], [-7.692, -10.872, 19.733], [-3.354, -16.712, 23.204], [-3.353, -15.044, 24.45], [-3.353, -15.043, 26.185], [-1.909, -15.877, 26.681], [-3.353, -15.044, 21.963], [-3.351, -15.042, 20.229], [-1.906, -15.878, 19.744], [-4.798, -14.209, 23.206], [-4.799, -12.54, 24.451], [-4.798, -12.54, 26.185], [-3.354, -13.374, 26.681], [-4.799, -12.54, 21.964], [-4.799, -12.54, 20.229], [-3.354, -13.375, 19.751], [-6.244, -11.706, 23.206], [-6.244, -10.037, 24.449], [-6.243, -10.038, 26.184], [-4.798, -10.872, 26.68], [-6.246, -10.037, 21.959], [-6.246, -10.038, 20.224], [-4.802, -10.872, 19.745], [-7.689, -9.204, 23.203], [-7.688, -7.536, 24.448], [-7.688, -7.536, 26.183], [-6.243, -8.37, 26.68], [-7.69, -7.536, 21.956], [-7.688, -7.533, 20.222], [-6.244, -8.367, 19.735], [-0.464, -16.712, 23.204], [-0.464, -15.044, 24.45], [-0.464, -15.043, 26.184], [0.981, -15.877, 26.68], [-0.462, -15.044, 21.961], [-0.462, -15.043, 20.227], [0.984, -15.877, 19.732], [-1.908, -14.209, 23.206], [-1.908, -12.541, 24.451], [-1.909, -12.54, 26.185], [-0.464, -13.375, 26.681], [-1.908, -12.541, 21.963], [-1.91, -12.544, 20.229], [-0.464, -13.377, 19.742], [-3.354, -11.707, 23.206], [-3.354, -10.038, 24.45], [-3.354, -10.038, 26.184], [-1.909, -10.872, 26.68], [-3.354, -10.039, 21.961], [-3.356, -10.042, 20.226], [-1.912, -10.877, 19.739], [-4.799, -9.205, 23.204], [-4.798, -7.536, 24.449], [-4.798, -7.536, 26.184], [-3.354, -8.37, 26.68], [-4.798, -7.538, 21.96], [-4.798, -7.537, 20.225], [-3.353, -8.374, 19.735], [-1.909, -9.204, 23.204], [-1.909, -7.536, 24.448], [-1.909, -7.536, 26.183], [-0.464, -8.37, 26.68], [-1.908, -7.537, 21.956], [-1.909, -7.536, 20.221], [-0.465, -8.37, 19.722], [-5.298, -1.668, 16.558], [-2.646, -0.836, 16.56], [0.002, -0.002, 16.549], [-4.578, -4.169, 16.551], [-1.926, -3.336, 16.55], [0.726, -2.503, 16.55], [-3.857, -6.671, 16.55], [-1.205, -5.836, 16.561], [1.446, -5.004, 16.558], [-3.132, -9.175, 16.558], [-0.481, -8.341, 16.573], [2.168, -7.507, 16.557], [-6.982, -0.834, 14.723], [-1.445, -10.009, 14.723], [1.204, -9.175, 14.723], [-6.26, -3.336, 14.723], [-3.612, -2.502, 14.723], [-0.963, -1.668, 14.723], [-5.538, -5.838, 14.723], [-2.889, -5.004, 14.723], [-0.241, -4.17, 14.723], [-4.816, -8.341, 14.723], [-2.167, -7.507, 14.723], [0.482, -6.672, 14.723], [0.0, 0.0, 12.785], [-3.13, -9.175, 12.785], [-0.482, -8.341, 12.785], [0.722, -2.502, 12.785], [-5.297, -1.668, 12.785], [-2.648, -0.834, 12.785], [1.445, -5.004, 12.785], [-4.575, -4.17, 12.785], [-1.926, -3.336, 12.785], [2.167, -7.507, 12.785], [-3.852, -6.672, 12.785], [-1.204, -5.838, 12.785], [1.204, -9.175, 10.85], [-4.816, -8.341, 10.85], [-2.167, -7.507, 10.85], [-0.963, -1.668, 10.85], [-6.982, -0.834, 10.85], [-1.445, -10.009, 10.85], [-0.241, -4.17, 10.85], [-6.26, -3.336, 10.85], [-3.612, -2.502, 10.85], [0.482, -6.672, 10.85], [-5.538, -5.838, 10.85], [-2.889, -5.004, 10.85], [-0.482, -8.341, 8.909], [2.167, -7.507, 8.909], [-3.852, -6.672, 8.909], [-2.648, -0.834, 8.909], [2.889, -10.009, 8.909], [-3.13, -9.175, 8.909], [-1.926, -3.336, 8.909], [0.722, -2.502, 8.909], [-5.297, -1.668, 8.909], [-1.204, -5.838, 8.909], [1.445, -5.004, 8.909], [-4.575, -4.17, 8.909], [-2.167, -7.507, 7.079], [0.482, -6.672, 7.079], [-5.538, -5.838, 7.079], [-1.445, -10.009, 7.079], [1.204, -9.175, 7.079], [-4.816, -8.341, 7.079], [-3.612, -2.502, 7.079], [-0.963, -1.668, 7.079], [-6.982, -0.834, 7.079], [-2.889, -5.004, 7.079], [-0.241, -4.17, 7.079], [-6.26, -3.336, 7.079]]}}], "run_times": ["starting structure from the learned potential PET-MAD, 2 runs (144 to 156 atoms): 155 to 226 s each on 16 vCPUs (AMD EPYC).", "r²SCAN+rVV10 relaxation in our DFT code, 2 runs (144 to 156 atoms): 358 to 1,714 s each on 60 vCPUs (AMD EPYC, Intel Xeon).", "r²SCAN+rVV10 single point in our DFT code, 2 runs (144 to 156 atoms): 399 to 1,087 s each on 60 vCPUs (Intel Xeon).", "r²SCAN+rVV10 single points on the whole and its two parts in our DFT code, 2 runs (144 to 156 atoms): 132 to 274 s each on 60 vCPUs (AMD EPYC, Intel Xeon)."]}